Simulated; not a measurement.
{"formula": "Nb2VRu3", "space_group": "P4/mmm", "property": "Bader charges", "method": {"name": "r²SCAN, with Bader's analysis of the density", "program": "our DFT code", "known_error": "In our tests on over 100 crystals, our DFT code's and VASP's mean charges of an element differed by 0.01 e in the median, and by about 0.3 e at most, in perchlorates, where our DFT code's match a calculation with all the electrons."}, "notes": ["A Bader charge is not an oxidation state: in a salt it's usually smaller, and in an alloy it also counts how the atoms share the space.", "Our own script averages the atoms' charges, and gives any maximum of the density on a bond between two like atoms of a non-metal or metalloid to those atoms.", "Electrons between the atoms, as in an electride, count as an atom's unless the density has a maximum there."], "structure": {"cell": {"a": 2.972, "c": 10.164}, "sites": [["Nb", "2g", 0, 0, 0.3268], ["V", "1a", 0, 0, 0], ["Ru", "1d", 0.5, 0.5, 0.5], ["Ru", "2h", 0.5, 0.5, 0.1419]], "relaxed_in": "r²SCAN", "starting_structure": "a calculated one from the Alexandria database"}, "values": {"mean_charges_e": {"Nb": 1.06, "V": 1.15, "Ru": -1.09}, "mean_basin_volumes_Å3": {"Nb": 13.6, "V": 9.0, "Ru": 17.9}}, "ground_state": {"method": "r²SCAN", "program": "our DFT code", "energy_above_hull_meV_per_atom": 57, "magnetic_order": "none"}, "run_times": {"this_property": ["Our DFT code, r²SCAN single point with Bader charges (6 atoms, 972 k-points): 42 s on 4 vCPUs (Intel Xeon)."]}}